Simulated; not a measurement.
{"formula": "RhPt3Ga2", "space_group": "Pmc2_1", "property": "optical response and colour of a metal", "method": {"name": "r²SCAN", "program": "dft", "known_error": "In our tests on 21 metals, its reflectance near 633 nm missed the measured one by 4 percentage points in the median, but by 19 to 28 in copper, TiN and AuAl₂, and in an earlier test by 38 in VN."}, "notes": ["The spectrum is that of independent particles, without local fields or spin–orbit coupling. The free electrons' damping isn't calculated, but taken as 0.1 eV. The transitions between bands are smeared by 0.1 eV, and their lifetimes, which would smooth peaks and dips, are left out.", "A reflectance is a flat surface's at normal incidence, and the colour is that of its mirror reflection in daylight. They and ε are means over polarisations. The film is free-standing and has that mean ε, and the sunlight is AM1.5G. The sphere is far smaller than the wavelength, and a value for a range is a mean over photon energy.", "The lowest plasmon is taken as the first energy at which ε₁ rises through zero with an ε₂ under 2, or under 5 if that zero is sharp. The strongest peak of energy loss can lie far higher. Over 8 eV ε₁ often grazes zero, so the plasmon can be many eV wide, and another zero could have counted. Its energy hasn't been tested against measurement."], "structure": {"cell": {"a": 4.077, "b": 7.82, "c": 5.492}, "sites": [["Rh", "2a", 0, 0.037, 0], ["Pt", "2a", 0, 0.3186, 0.3719], ["Pt", "2b", 0.5, 0.1801, 0.6992], ["Pt", "2b", 0.5, 0.4617, 0.0737], ["Ga", "2a", 0, 0.3462, 0.8458], ["Ga", "2b", 0.5, 0.1417, 0.2327]], "relaxed_in": "r²SCAN", "starting_structure": "a calculated one from the Alexandria database"}, "values": {"unscreened_plasma_energy_of_free_electrons_eV": 3.31, "least_unscreened_plasma_energy_over_polarisations_eV": 2.81, "polarisation_of_plasmon_and_onset": "along b", "lowest_plasmon_eV": 21.06, "interband_onset_eV": null, "reflectance_percent": {"450 nm": 53, "550 nm": 57, "633 nm": 62, "650 nm": 62}, "permittivity_at_633_nm": {"ε1": -4.8, "ε2": 26}, "interband_ε2": {"0.5 eV": 75, "0.75 eV": 50, "1 eV": 44, "1.25 eV": 33, "1.5 eV": 35, "2 eV": 24, "3 eV": 13, "5 eV": 7.6}, "plasmonic_quality_−ε1/ε2_at_633_nm": 0.19, "colour_CIELAB": {"L*": 81, "a*": 2, "b*": 5, "C*": 5}, "sunlight_absorbed_by_an_opaque_piece_percent": 39, "daylight_through_a_10_nm_film_percent": 22, "width_of_hyperbolic_range_eV": 0.0, "absorption_of_a_small_sphere_in_water_um2_per_um3": {"400 to 700 nm": 16, "700 to 1350 nm": 3.9}, "mean_interband_ε2_from_800_to_2500_nm": 45}, "ground_state": {"method": "r²SCAN", "program": "dft", "energy_above_hull_meV_per_atom": 0, "magnetic_order": "none"}, "notes_on_the_results": {"notes": ["The free electrons' plasma energy is 3.31 eV (2.8 along a, 4.1 along b and 2.9 along c). The plasmon is given for light polarised along b, where the crystal conducts best. That polarisation's ε₁ first rises through zero at 3.82 eV, but with an ε₂ of 8.3 that is too damped to count as a plasmon. The lowest zero that is sharp, or has little loss, is the plasmon at 21.06 eV.", "For light polarised along b, the ε₂ of the transitions between bands is already over 1 at 0.3 eV, the lowest energy that is looked at, so no onset is given. A clear window, in which it stays under 1 just above the plasmon, is looked for only where the plasmon lies under 5 eV.", "At 633 nm, depending on the polarisation, it reflects 59% along a, 65% along b and 62% along c, a contrast of 6 points.", "The absorption of a small sphere of it in water has no strong, clear peak between 0.5 and 5 eV, but rises to 52 μm² per μm³ by 5 eV. The sphere's plasmon needs ε₁ near −3.5 and a small ε₂.", "From 0.40 eV to 1.91 eV, ε₁ is negative for one polarisation and positive for another, and that is the widest of several such stretches. But to count as hyperbolic it has to be larger in size than ε₂ in both, and no such range is 0.05 eV wide. Within that stretch it comes nearest at 1.20 eV, where ε is 15 + 36i along a, −14 + 33i along b and 2.7 + 32i along c."]}, "run_times": {"this_property": ["r²SCAN single point with independent-particle optics (12 atoms, 336 k-points, 168-point k-mesh for the optics, 193 bands, k·p interpolation between the k-points): 3.4 min on 4 vCPUs (AMD EPYC)."]}}